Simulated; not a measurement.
{"formula": "NaCaCoF6", "space_group": "C2", "property": "relaxed structure and formation energy", "method": {"name": "r²SCAN+U (U = 2.3 eV on Co)", "program": "dft", "known_error": "On oxides and halides with a U in our tests, it missed measured formation enthalpies by 0.03 eV per atom and volumes by 1% on average. Its competing phases and elements may have used any of our builds. Put on one zero, their energies agreed within 0.13 meV per atom in nine of ten, but about one magnetic run in fifty ended in another state."}, "notes": ["A learned potential took the relaxation's first steps, and DFT finished it. No distortion of lower symmetry was looked for, except any that an order of spins or orbitals brings, so the crystal may be unstable against one.", "The hull is built from a list of measured and predicted phases of these elements, in the same method. Most of those were relaxed by a learned potential and then loosely by DFT, which in a few left the potential's cell as it was.", "The energies of the metals with a U, and of O₂, F₂ and Cl₂, each have a shift that is fitted to measured formation enthalpies.", "In our tests on fluorides of Cr and Co, the method favoured the metal's higher valence by about 0.2 eV per metal atom, which bears on the energy above the hull.", "A label such as Na1 counts that element's sites, in the structure's order.", "The formation energy is relative to bcc Na, fcc Ca, Co's fitted energy and F₂'s fitted energy.", "In our tests on five chlorides and bromides, the gap in r²SCAN with a U was up to 1.5 eV too narrow. We have tested no fluoride, whose gap may be several eV too narrow.", "r²SCAN+U can choose the wrong magnetic order, or give one to a crystal that really has none.", "With a U, an order of the d orbitals can distort a crystal far more than it really does."], "caution": "Some of these results are doubtful; see the notes after them.", "values": {"formation_energy_eV_per_atom": -3.057, "energy_above_hull_meV_per_atom": 20, "band_gap_eV": 2.43, "gap_is_direct": false, "least_direct_gap_eV": 2.5, "density_g_per_cm3": 3.21, "volume_Å3_per_atom": 13.56, "magnetic_order": "ferrimagnetic", "kind_of_order_is_decided_in_this_method": false, "net_moment_μB_per_formula_unit": 1.33, "dimensions_of_bonding": 3, "is_polar": true, "nearest_neighbours_Å": {"Co–F": 1.9, "Na–F": 2.19, "Ca–F": 2.23}, "neighbours": {"Na1 and Na2": "6 F at 2.19 to 2.34 Å [NaF₆ octahedron, angles 71 to 108°]", "Ca1 and Ca2": "6 F at 2.23 to 2.31 Å [CaF₆ octahedron, angles 65 to 109°]", "Co1 and Co2": "6 F at 1.90 to 1.94 Å [CoF₆ octahedron, angles 81 to 94°]", "F1, F2, F3, F4, F5, F6, F7, F8 and F9": "1 Co at 1.90 to 1.94 Å, 1 Na at 2.19 to 2.34 Å and 1 Ca at 2.23 to 2.31 Å"}, "shortest_distances_of_other_pairs_Å": {"Na–Co": 3.24, "Ca–Co": 3.37, "Na–Ca": 3.97}, "lowest_mixture_of_other_formulas": [{"formula": "NaCoF4", "space_group": "P2_1/c", "share_of_atoms": 0.667, "formation_energy_eV_per_atom": -2.486, "structure_is_by_analogy": true}, {"formula": "CaF2", "space_group": "Fm-3m", "share_of_atoms": 0.333, "formation_energy_eV_per_atom": -4.259, "structure_is_from": "the Materials Project"}], "energy_above_that_mixture_meV_per_atom": 20}, "structure": {"cell": {"a": 15.774, "b": 9.018, "c": 5.148, "beta": 90.07}, "sites": [["Na", "2a", 0, 0, 0], ["Na", "4c", 0.144, 0.5673, 0.0026], ["Ca", "2b", 0, 0.3346, 0.5], ["Ca", "4c", 0.1853, 0.8968, 0.5001], ["Co", "2b", 0, 0.7101, 0.5], ["Co", "4c", 0.1671, 0.2106, 0.995], ["F", "4c", 0.0431, 0.5497, 0.2973], ["F", "4c", 0.0572, 0.8562, 0.2966], ["F", "4c", 0.0675, 0.1916, 0.2133], ["F", "4c", 0.1016, 0.7286, 0.7111], ["F", "4c", 0.1122, 0.354, 0.7796], ["F", "4c", 0.1209, 0.0606, 0.7752], ["F", "4c", 0.2083, 0.3672, 0.2119], ["F", "4c", 0.2255, 0.073, 0.2111], ["F", "4c", 0.233, 0.7206, 0.2244]], "relaxed_in": "r²SCAN+U (U = 2.3 eV on Co)", "before_relaxation": {"source": "a guess, made by putting other elements into another crystal's structure, and relaxing or resizing it with learned potentials", "space_group": "P321", "cell": {"a": 8.957, "c": 5.095}, "sites": [["Na", "3e", 0.2932, 0, 0], ["Ca", "3f", 0.6313, 0, 0.5], ["Co", "1b", 0, 0, 0.5], ["Co", "2d", "1/3", "2/3", 0.0008], ["F", "6g", 0.0911, 0.8928, 0.2982], ["F", "6g", 0.1403, 0.5534, 0.2127], ["F", "6g", 0.2245, 0.752, 0.7901]]}}, "notes_on_the_results": {"notes": ["The lowest orders that were compared lie within 1 meV per magnetic atom of each other, so in this method the crystal would order only below about 10 K, if at all, unless other pairs of spins couple more strongly.", "The crystal's relaxation began in space group P321 with 27 atoms in the primitive cell, and didn't keep that symmetry.", "Through its 6 F, each Na shares edges with 2 Co, and corners with 6 Ca and 2 Co. Through its 6 F, each Ca shares an edge with 1 Co, and corners with 6 Na and 4 Co. Through its 6 F, Co1 shares edges with 3 Ca, and corners with 6 Na. Through its 6 F, Co2 shares edges with 3 Na, and corners with 6 Ca.", "No other structure of this formula was found to lie lower.", "The magnetic order is undecided, since the lowest states are too close to rank with confidence.", "Occupations of the d shells' natural orbitals, out of 1 for each spin, with U = 2.3 eV on Co: Co1, majority 1.00 × 3, 0.99 × 2 and minority 1.00, 0.27, 0.24, 0.11, 0.10; Co2, majority 1.00 × 3, 0.99 × 2 and minority 1.00, 0.27, 0.23, 0.10 × 2.", "The electrons with a U may settle in several states, and this is the lowest that a search found in this cell. The orbitals with a U have less symmetry than the starting structure, and the atoms were free to follow.", "The band gap runs from the top of the valence bands at the zone-boundary point k = (0, 0, 0.5) in the majority spin to the bottom of the conduction bands at the zone-boundary point k = (1, 0, 0) in the other. The least direct gap within one spin lies at the zone-boundary point k = (1, 0, 0). Here k is in the reciprocal axes of the conventional cell."]}, "run_times": {"relaxation_and_ground_state": ["The learned potential PET-OMat, first guess at the structure, which DFT may not use (27 atoms): 11 s on 4 vCPUs (Intel Xeon).", "r²SCAN+U single point, 3 runs (27 atoms, 36 k-points, spin-polarised): 4.2 to 6.0 min each on 4 vCPUs (Intel Xeon), summing to 15 min.", "r²SCAN+U single point, 2 runs (27 atoms, 36 k-points, spin-polarised): 1.8 to 5.5 min each on 16 vCPUs (Intel Xeon).", "r²SCAN+U search for the lowest filling of the orbitals, 3 runs (27 atoms, spin-polarised, light settings): from 82 s (12 k-points) to 22 min (9 k-points) on 4 vCPUs (Intel Xeon), summing to 31 min.", "r²SCAN+U single point, 3 runs (27 atoms, 36 k-points, spin-polarised): 1.7 to 2.5 min each on 4 vCPUs (Intel Xeon), summing to 6.1 min.", "r²SCAN+U single point, 18 runs: from 11 s (27 atoms, 16 k-points, spin-polarised, light settings) to 2.1 min (54 atoms, 48 k-points, spin-polarised, light settings) on 16 vCPUs, summing to 19 min.", "r²SCAN+U relaxation, 11 runs: from 64 s (27 atoms, 36 k-points, spin-polarised, 5 steps) to 4.3 min (54 atoms, 18 k-points, spin-polarised, 11 steps) on 16 vCPUs (Intel Xeon), summing to 25 min.", "r²SCAN+U single point with band energies, 2 runs (27 atoms, 112 k-points, spin-polarised): 85 s (bands at 14 k-points) and 4.0 min (bands at 114 k-points) on 16 vCPUs (Intel Xeon).", "Together these used 19 vCPU-hours."]}}